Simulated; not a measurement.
{"formula": "LiCoO2", "space_group": "R-3m", "property": "relaxed structure and ground state", "method": {"name": "PBE0", "program": "dft", "in_general": "The crystal is relaxed with density functional theory in a plane-wave PAW code, using PBE0, a hybrid functional with a quarter of exact exchange, with spin. DFT starts from a learned potential's guess (PET-MAD or PET-OMat) where that lies near the starting structure, and from the starting structure too where the guess goes far. A few collinear magnetic orders are tried wherever a moment survives, and the relaxation keeps the starting symmetry unless such an order lowers it. All this is at 0 K, for perfectly ordered crystals, without zero-point energy, spin–orbit coupling, a Hubbard U or long-range dispersion forces. Here r²SCAN relaxes each crystal first and searches its magnetic orders. PBE0 then relaxes it again on a coarser k-mesh, and its energy is corrected to the usual mesh by the change that r²SCAN shows between the two. In HSE06, where we tested it, that leaves an error of about 2 meV per atom in an insulator, and up to 20 in a metal. Where both functionals give a crystal no moments and a gap of over 0.15 eV, and r²SCAN shows that the coarser mesh displaces its structure, that is corrected in the same way.", "caveats": ["The hcp Co that was compared keeps the crystal's symmetry. In our tests in HSE06, a state of its d orbitals with lower symmetry lay up to 0.11 eV per atom below that, though still above fcc Co.", "If this gap lies between the filled and the empty d levels of Co, a hybrid may overstate it, since in pyrite HSE06 sets such levels over 1 eV farther apart than GW does (Zhang and Jiang, 2021, Front. Chem. 9, 747972)."]}, "notes": ["The hcp Co that was compared keeps the crystal's symmetry. In our tests in HSE06, a state of its d orbitals with lower symmetry lay up to 0.11 eV per atom below that, though still above fcc Co."], "structure": {"cell": {"a": 2.797, "c": 14.002}, "sites": [["Li", "3a", 0, 0, 0], ["Co", "3b", 0, 0, 0.5], ["O", "6c", 0, 0, 0.239]], "relaxed_in": "PBE0", "starting_structure": "a measured one from the Crystallography Open Database", "before_relaxation": {"space_group": "R-3m", "cell": {"a": 2.815, "c": 14.052}, "sites": [["Li", "3a", 0, 0, 0], ["Co", "3b", 0, 0, 0.5], ["O", "6c", 0, 0, 0.2397]]}}, "values": {"volume_Å3_per_atom": 7.9, "density_g_per_cm3": 5.14, "formation_energy_eV_per_atom": -1.721, "band_gap_eV": 5.07, "least_direct_gap_eV": 5.15, "magnetic_order": "none"}, "measured": ["Measured at 298 K: a = 2.815 Å and c = 14.052 Å (Lin et al., Crystal Growth & Design, 2012; COD 4505482). The relaxed volume is 1.6% smaller. In the measured cell, the relaxed fractional coordinates put every atom within 0.01 Å of its measured place."], "notes_on_the_results": {"notes": ["Relaxed LiCoO₂: space group R-3m, 4 atoms in the primitive cell, 7.90 Å³ per atom, 5.14 g/cm³", "Neighbours: Li has 6 O at 2.09 Å [LiO₆ octahedron, angles 84 to 96°]. Co has 6 O at 1.91 Å [CoO₆ octahedron, angles 86 to 94°]. O has 3 Co at 1.91 Å and 3 Li at 2.09 Å. The shortest Li–Li distance is 2.80 Å, Co–Co 2.80 Å and Li–Co 2.84 Å.", "Formation energy: −1.721 eV per atom, from bcc Li (space group Im-3m), ferromagnetic fcc Co (space group Fm-3m; PBE0 puts this form 130 meV per atom lower than hcp Co) and O₂ molecules.", "Magnetism: no moments. No lower state with moments came from a search in r²SCAN, or from a start with high spins in PBE0.", "r²SCAN had relaxed the crystal to 7.94 Å³ per atom.", "Band gap (PBE0): 5.07 eV, indirect, from a point near k = (0.19, 0, 1.33) to a point near k = (0.27, 0, 1.14). At their nearest, the two edges' k-points lie 0.22 Å⁻¹ apart. The least direct gap is 5.15 eV, at a point near k = (0.24, 0, 1.15). If this gap lies between the filled and the empty d levels of Co, a hybrid may overstate it, since in pyrite HSE06 sets such levels over 1 eV farther apart than GW does (Zhang and Jiang, 2021, Front. Chem. 9, 747972). On this structure r²SCAN's gap is 1.93 eV, and its least direct gap is 1.98 eV. Here k is in the reciprocal axes of the conventional cell."]}, "run_times": {"this_calculation": ["r²SCAN single point, 10 runs: from 1 s (4 atoms, 196 k-points, light settings) to 9 s (8 atoms, 256 k-points, spin-polarised, light settings) on 4 vCPUs (Intel Xeon), summing to 42 s.", "r²SCAN relaxation (4 atoms, 256 k-points, 5 steps): 4 s on 4 vCPUs (Intel Xeon).", "PBE0 single point, 3 runs (4 atoms, 196 k-points): from 22 s to 65 s (both of those: spin-polarised) on 16 vCPUs (Intel Xeon), summing to 1.9 min.", "PBEsol+U single point, 6 runs (4 atoms, 108 k-points, spin-polarised): 2 to 9 s each on 4 vCPUs (Intel Xeon), summing to 28 s.", "PBEsol+U search for the lowest filling of the orbitals (4 atoms, 108 k-points, spin-polarised, light settings): 8 s on 4 vCPUs (Intel Xeon).", "PBE0 relaxation (4 atoms, 196 k-points, 6 steps): 68 s on 16 vCPUs (Intel Xeon).", "r²SCAN single point with band energies, 2 runs (4 atoms, 256 k-points): 1 s (bands at 25 k-points) and 2 s (bands at 182 k-points) on 4 vCPUs (Intel Xeon).", "PBE0 single point with band energies (4 atoms, 256 k-points, bands at 5 k-points): 25 s on 16 vCPUs (Intel Xeon).", "Together these used 60 vCPU-minutes."]}}